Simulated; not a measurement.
{"formula": "MnAl2O4", "space_group": "Fd-3m", "property": "a calculation that gave no result", "of": {"calculation": "magnetocrystalline anisotropy", "settings": {"functional": "r2SCAN", "self-consistent": false}}, "method": {"name": "magnetocrystalline anisotropy, for the crystal as relaxed in r²SCAN+U (U = 1.7 eV on Mn)", "program": "dft"}, "notes": ["The remaining notes are on the crystal's structure and ground state.", "In our tests on oxides of divalent Mn or Ni, the gap in r²SCAN with a U was mostly too narrow, by up to 1.8 eV.", "r²SCAN+U can choose the wrong magnetic order, or give one to a crystal that really has none."], "structure": {"origin_choice": 2, "cell": {"a": 8.209}, "sites": [["Mn", "8a", 0.125, 0.125, 0.125], ["Al", "16d", 0.5, 0.5, 0.5], ["O", "32e", 0.2665, 0.2665, 0.2665]], "relaxed_in": "r²SCAN+U (U = 1.7 eV on Mn)", "starting_structure": "a calculated one from the Materials Project"}, "ground_state": {"method": "r²SCAN+U", "program": "dft", "energy_above_hull_meV_per_atom": 0, "magnetic_order": "antiferromagnetic"}, "notes_on_the_results": {"notes": ["It gave no orbital moments. Spin–orbit coupling is added to the collinear state by second variation. In r²SCAN the spin moments within atomic spheres are Mn ±3.96, O ±0.05 μB. This calculation leaves out the U, so its moments and gap differ from the ground state's. Without spin–orbit coupling, and on a rough k-mesh, the gap is about 3.2 eV. The crystal and its order are cubic, so to second order in the coupling no direction is favoured. The fourth-order constant that is left isn't calculated. Orbital moments within atomic spheres are all under 0.002 μB. The finest k-mesh has 64 points, with 85 empty bands and a smearing of 0.05 eV."]}, "run_times": {"this_calculation": ["r²SCAN single point with force-theorem magnetic anisotropy (14 atoms, 4×4×4 k-mesh, spin-polarised): 12 s on 4 vCPUs (AMD EPYC)."]}}